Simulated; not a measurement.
{"formula": "La2Pd3PtAl2", "space_group": "P3m1", "property": "optical response and colour of a metal", "method": {"name": "r²SCAN", "program": "dft", "known_error": "In our tests on 21 metals, its reflectance near 633 nm missed the measured one by 4 percentage points in the median, but by 19 to 28 in copper, TiN and AuAl₂, and in an earlier test by 38 in VN."}, "notes": ["The spectrum is that of independent particles, without local fields or spin–orbit coupling. The free electrons' damping isn't calculated, but taken as 0.1 eV. The transitions between bands are smeared by 0.1 eV, and their lifetimes, which would smooth peaks and dips, are left out.", "A reflectance is a flat surface's at normal incidence, and the colour is that of its mirror reflection in daylight. They and ε are means over polarisations. The film is free-standing and has that mean ε, and the sunlight is AM1.5G. The sphere is far smaller than the wavelength, and a value for a range is a mean over photon energy. The dip is the lowest clear local minimum from 390 to 750 nm, and its place is only rough.", "r²SCAN misplaces the f levels of La, so the transitions from or to them are unreliable.", "The lowest plasmon is taken as the first energy at which ε₁ rises through zero with an ε₂ under 2, or under 5 if that zero is sharp. The strongest peak of energy loss can lie far higher. Over 8 eV ε₁ often grazes zero, so the plasmon can be many eV wide, and another zero could have counted. Its energy hasn't been tested against measurement."], "structure": {"cell": {"a": 4.395, "c": 9.952}, "sites": [["La", "1a", 0, 0, 0], ["La", "1b", "1/3", "2/3", 0.4942], ["Pd", "1a", 0, 0, 0.3172], ["Pd", "1a", 0, 0, 0.6808], ["Pd", "1b", "1/3", "2/3", 0.8048], ["Pt", "1b", "1/3", "2/3", 0.1828], ["Al", "1c", "2/3", "1/3", 0.2404], ["Al", "1c", "2/3", "1/3", 0.7454]], "relaxed_in": "r²SCAN", "starting_structure": "a calculated one from the Open Quantum Materials Database"}, "values": {"unscreened_plasma_energy_of_free_electrons_eV": 4.52, "least_unscreened_plasma_energy_over_polarisations_eV": 3.52, "polarisation_of_plasmon_and_onset": "across c", "lowest_plasmon_eV": 12.17, "interband_onset_eV": null, "reflectance_percent": {"450 nm": 40, "550 nm": 42, "633 nm": 51, "650 nm": 53}, "permittivity_at_633_nm": {"ε1": -3.1, "ε2": 9.5}, "dip_in_reflectance": {"wavelength_nm": 520, "reflectance_percent": 34}, "interband_ε2": {"0.5 eV": 84, "0.75 eV": 46, "1 eV": 30, "1.25 eV": 17, "1.5 eV": 11, "2 eV": 9.2, "3 eV": 11, "5 eV": 7.0}, "plasmonic_quality_−ε1/ε2_at_633_nm": 0.33, "colour_CIELAB": {"L*": 71, "a*": 10, "b*": 4, "C*": 10}, "sunlight_absorbed_by_an_opaque_piece_percent": 40, "daylight_through_a_10_nm_film_percent": 45, "width_of_hyperbolic_range_eV": 0.0, "absorption_of_a_small_sphere_in_water_um2_per_um3": {"400 to 700 nm": 22, "700 to 1350 nm": 6.3}, "mean_interband_ε2_from_800_to_2500_nm": 33}, "ground_state": {"method": "r²SCAN", "program": "dft", "energy_above_hull_meV_per_atom": 17, "magnetic_order": "none"}, "notes_on_the_results": {"notes": ["The free electrons' plasma energy is 4.52 eV (4.9 across c and 3.5 along c). The plasmon is given for light polarised across c, where the crystal conducts best. That polarisation's ε₁ first rises through zero at 2.34 eV, but with an ε₂ of 6.8 that is too damped to count as a plasmon. The lowest zero that is sharp, or has little loss, is the plasmon at 12.17 eV.", "Up to 8 eV, the mean ε₂ of the transitions between bands has a local peak of 12 at 3.5 eV. For light polarised across c, the ε₂ of the transitions between bands is already over 1 at 0.3 eV, the lowest energy that is looked at, so no onset is given. A clear window, in which it stays under 1 just above the plasmon, is looked for only where the plasmon lies under 5 eV.", "At 633 nm, depending on the polarisation, it reflects 52% across c and 48% along c, a contrast of 5 points by the unrounded values.", "Between 0.5 and 5 eV, a small sphere of it in water absorbs with its most prominent peak at 2.28 eV, where its cross-section for each volume is 29 μm² per μm³ and ε is −1.5 + 6.9i for the polarisation that absorbs most. By 5 eV that cross-section has risen further, to 62. The sphere's plasmon needs ε₁ near −3.5 and a small ε₂.", "From 2.93 eV to 3.61 eV, ε₁ is negative for one polarisation and positive for another, and that is the widest of several such stretches. But to count as hyperbolic it has to be larger in size than ε₂ in both, and no such range is 0.05 eV wide. Within that stretch it comes nearest at 3.52 eV, where ε is −1.3 + 11i across c and 1.9 + 15i along c."]}, "run_times": {"this_property": ["r²SCAN single point with independent-particle optics (8 atoms, 450 k-points, 144 bands, k·p interpolation between the k-points): 1.8 min on 4 vCPUs (AMD EPYC)."]}}